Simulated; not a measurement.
{"formula": "NbS4I", "space_group": "C2/c", "property": "optical response and colour of a metal", "method": {"name": "r²SCAN+rVV10", "program": "dft", "known_error": "In our tests on 21 metals, its reflectance near 633 nm missed the measured one by 4 percentage points in the median, but by 19 to 28 in copper, TiN and AuAl₂, and in an earlier test by 38 in VN."}, "notes": ["The spectrum is that of independent particles, without local fields or spin–orbit coupling. The free electrons' damping isn't calculated, but taken as 0.1 eV. The transitions between bands are smeared by 0.1 eV, and their lifetimes, which would smooth peaks and dips, are left out.", "A reflectance is a flat surface's at normal incidence, and the colour is that of its mirror reflection in daylight. They and ε are means over polarisations. The film is free-standing and has that mean ε, and the sunlight is AM1.5G. The sphere is far smaller than the wavelength, and a value for a range is a mean over photon energy. The dip is the lowest clear local minimum from 390 to 750 nm, and its place is only rough.", "The lowest plasmon is taken as the first energy at which ε₁ rises through zero with an ε₂ under 2, or under 5 if that zero is sharp. The strongest peak of energy loss can lie far higher. Over 8 eV ε₁ often grazes zero, so the plasmon can be many eV wide, and another zero could have counted. Its energy hasn't been tested against measurement."], "caution": "Some of these results are doubtful; see the notes after them.", "structure": {"cell": {"a": 9.622, "b": 10.948, "c": 6.24, "beta": 109.51}, "sites": [["Nb", "4e", 0, 0.0004, 0.25], ["S", "8f", 0.0412, 0.1753, 0.5221], ["S", "8f", 0.1753, 0.1118, 0.0904], ["I", "4e", 0, 0.4863, 0.25]], "relaxed_in": "r²SCAN+rVV10", "starting_structure": "a calculated one from the Open Quantum Materials Database"}, "values": {"unscreened_plasma_energy_of_free_electrons_eV": 2.03, "least_unscreened_plasma_energy_over_polarisations_eV": 0.17, "polarisation_of_plasmon_and_onset": "in the direction in which the crystal conducts best", "lowest_plasmon_eV": 20.35, "interband_onset_eV": null, "reflectance_percent": {"450 nm": 24, "550 nm": 21, "633 nm": 27, "650 nm": 28}, "permittivity_at_633_nm": {"ε1": 5.1, "ε2": 1.5}, "dip_in_reflectance": {"wavelength_nm": 530, "reflectance_percent": 20}, "interband_ε2": {"0.5 eV": 9.0, "0.75 eV": 1.6, "1 eV": 0.64, "1.25 eV": 0.93, "1.5 eV": 1.1, "2 eV": 1.5, "3 eV": 3.9, "5 eV": 9.8}, "colour_CIELAB": {"L*": 54, "a*": 8, "b*": -3, "C*": 8}, "sunlight_absorbed_by_an_opaque_piece_percent": 66, "daylight_through_a_10_nm_film_percent": 80, "width_of_hyperbolic_range_eV": 1.45, "absorption_of_a_small_sphere_in_water_um2_per_um3": {"400 to 700 nm": 9.5, "700 to 1350 nm": 8.3}, "mean_interband_ε2_from_800_to_2500_nm": 1.7}, "ground_state": {"method": "r²SCAN+rVV10", "program": "dft", "energy_above_hull_meV_per_atom": 16, "magnetic_order": "none"}, "notes_on_the_results": {"notes": ["The free electrons' plasma energy is 2.03 eV (3.5 along c, 0.5 along b and 0.2 perpendicular to the bc plane). The plasmon is given for light polarised in the direction in which the crystal conducts best. That polarisation's ε₁ first rises through zero at 2.11 eV, but with an ε₂ of 2.3 that is too damped to count as a plasmon. With such a loss a zero counts only if its width is under a fifth of its energy, and this one's width is 0.75 eV. The lowest zero that is sharp, or has little loss, is the plasmon at 20.35 eV.", "Up to 8 eV, the mean ε₂ of the transitions between bands has a local peak of 9.8 at 5.0 eV. For light polarised in the direction in which the crystal conducts best, the ε₂ of the transitions between bands is already over 1 at 0.3 eV, the lowest energy that is looked at, so no onset is given. A clear window, in which it stays under 1 just above the plasmon, is looked for only where the plasmon lies under 5 eV.", "At 633 nm, by axis, ε is −0.93 + 2.5i along c, 7.5 + 1.7i along b and 8.9 + 0.49i perpendicular to the bc plane. Depending on the polarisation, the reflectance runs from 22 to 33%, a contrast of 10 points by the unrounded values.", "Between 0.5 and 5 eV, a small sphere of it in water absorbs with its most prominent peak at 1.68 eV, where its cross-section for each volume is 25 μm² per μm³ and ε is −3.4 + 2.4i for the polarisation that absorbs most. By 5 eV that cross-section has risen further, to 38. The sphere's plasmon needs ε₁ near −3.5 and a small ε₂.", "From 0.3 eV, the lowest energy that is looked at, to 1.75 eV the crystal is hyperbolic: ε₁ is negative for one polarisation and positive for another, and in both larger in size than ε₂. The loss matters least at 0.96 eV, where ε is −26 + 3.2i along c and 7.6 + 0.05i perpendicular to the bc plane. Its upper end is set by the negative ε₁, and just beyond it ε is −2.5 + 2.5i along c.", "Local fields would change ε most for light polarised perpendicular to its chains. Its free electrons move almost only along one direction. Such a metal often opens a gap by a Peierls distortion, which needs a larger cell or less symmetry than the relaxation allows.", "The remaining notes are on the crystal's structure and ground state.", "The ground state's bands, in r²SCAN+rVV10, touch or overlap only slightly, and that functional can close a real gap."]}, "run_times": {"this_property": ["r²SCAN+rVV10 single point with independent-particle optics (12 atoms, 120 k-points, 60-point k-mesh for the optics, 150 bands, k·p interpolation between the k-points): 57 s on 16 vCPUs (Intel Xeon)."]}}